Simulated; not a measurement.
{"formula": "Ba4In2Te2Se5", "space_group": "P4/mbm", "property": "point defect", "of": {"defect": "F on Se's site", "site": ["Se", "2a", 0, 0, 0]}, "method": {"name": "HSE06 supercell at one k-point, with the atoms held where r²SCAN+rVV10 left them after a search in PBEsol, and corrected for its size", "program": "VASP 6.6.1, with our DFT code for the band gap and the permittivities, and pydefect 0.10.1 for the correction"}, "notes": ["Charges from +1 to −1 were calculated, in a supercell of 52 atoms whose images lie 12.2 Å apart. There, at one mean-value k-point, away from Γ, VASP relaxed 13 defect structures with PBEsol, and then, with r²SCAN+rVV10, the best at each charge that the defect held. A relaxation stops, often at its first step in the second functional, once it is predicted to gain under 4 meV more in the first or 8 meV in the second, and that gain is counted. One that runs out of steps may have up to 50 meV left. The size correction (after Kumagai and Oba) uses a static permittivity of 13.3 to 14.2 by axis. Of two sites it is on the one that is lowest at a charge of +1, by 0.70 eV in PBEsol. Its other charges were started only there, and on another site its levels may differ.", "Only the nearest neighbours are listed, so longer bonds may be left out.", "The remaining notes are on the crystal's structure and ground state.", "The gap in r²SCAN+rVV10 is typically 20 to 30% too narrow, by our tests.", "With spin–orbit coupling a gap in r²SCAN+rVV10 is usually too narrow, so it needn't be nearer the real one than the gap without."], "caution": "Some of these results are doubtful; see the notes after them.", "values": {"host_band_gap_eV": 2.67, "stable_charges": [1, -1], "transition_levels": [{"charges": "+1/-1", "above_valence_band_eV": 2.22, "below_conduction_band_eV": 0.45}]}, "structure": {"cell": {"a": 8.605, "c": 11.338}, "sites": [["Ba", "4e", 0, 0, 0.2867], ["Ba", "4g", 0.155, 0.655, 0], ["In", "4f", 0, 0.5, 0.345], ["Te", "4h", 0.1815, 0.6815, 0.5], ["Se", "2a", 0, 0, 0], ["Se", "8k", 0.3408, 0.8408, 0.1977]], "relaxed_in": "r²SCAN+rVV10", "starting_structure": "a calculated one from the Materials Project"}, "ground_state": {"method": "r²SCAN+rVV10", "program": "our DFT code", "energy_above_hull_meV_per_atom": 0, "magnetic_order": "none"}, "notes_on_the_results": {"notes": ["VASP then ran HSE06 on four of the defect's structures and on the perfect cell, with the atoms held. Those are the states that were stable in r²SCAN or might become so, and the hybrid hasn't tested any other charge. The valence-band top is the perfect cell's highest level, moved by r²SCAN's step from its k-point to the true top, and the gap of 2.7 eV is HSE06's by our DFT code. These values leave out spin–orbit coupling, which narrows the ground state's gap by 0.14 eV.", "As the Fermi level rises through the gap, the defect's charge goes from +1 to −1. (+1/−1) lies 2.22 eV above the valence-band top and 0.45 eV below the conduction-band bottom. It takes more than one electron at once (negative U), and there the charge 0 lies 0.13 eV higher.", "Counting from the valence-band top, the study from r²SCAN+rVV10's energies, in the same gap, has (+1/0) at 2.08 eV; (0/−1) at 2.25 eV. That study's energy at a charge of 0 isn't plain r²SCAN's, whose self-interaction tends to spread a carrier. The trapped electron's energy is taken from its orbital, as calculated in the same structure without that carrier. Not all of that study's levels are settled.", "At a charge of +1, it has 3 Ba at 2.67 to 2.77 Å and 5 Se at 3.28 to 4.03 Å, where Se had 6 Ba at 3.25 Å and 8 Se at 3.94 Å (of which 3 Ba are now 3.83 to 4.18 Å away and 3 Se are now 4.15 to 4.55 Å away), and lies 0.8 Å off the site. At a charge of −1, it has 3 Ba at 2.63 to 2.71 Å and 5 Se at 3.22 to 3.96 Å, where Se had 6 Ba at 3.25 Å and 8 Se at 3.94 Å (of which 3 Ba are now 3.97 to 4.09 Å away and 3 Se are now 4.19 to 4.24 Å away), and lies 0.9 Å off the site, and one Se atom has moved 0.9 Å towards the defect's site.", "With self-interaction taken out, the study in r²SCAN traps an electron 0.59 eV from the conduction-band bottom, at a charge of 0. Methods can differ by half an eV or more on such a carrier, even on one structure.", "HSE06 often makes so wide a gap too narrow, by a few tenths of an eV or, in the widest, by over 2 eV, so levels may lie further from one edge or both than is given, and one just inside the true gap may be missed.", "The remaining notes are on the crystal's structure and ground state.", "The ground state's band edges weren't searched for again with spin–orbit coupling, so its gap with that may be too wide."], "on_the_method": {"known_error": "Twenty donors' levels were 0.13 eV from measured ones on average, but the eight deeper than 0.1 eV were 0.3 off and the worst 1.2."}}, "run_times": {"this_property": ["Our DFT code, r²SCAN single point, 2 runs (26 atoms): 15 s (18 k-points) and 37 s (54 k-points) on 4 vCPUs (Intel Xeon 6975P-C).", "Our DFT code, r²SCAN single point with band energies, 3 runs (26 atoms, 18 k-points): from 27 s (bands at 4 k-points) to 97 s (bands at 16 k-points) on 4 vCPUs, summing to 2.8 min.", "Our DFT code, r²SCAN single point with band energies (26 atoms, 18 k-points, bands at 25 k-points): 4 s on one H100 GPU.", "Our DFT code, HSE06 single point with band energies (26 atoms, 18 k-points, bands at 3 k-points): 3.9 min on 32 vCPUs (AMD EPYC).", "Our DFT code, r²SCAN single point with band energies (26 atoms, 32 k-points, bands at 4 k-points): 33 s on 4 vCPUs (Intel Xeon 6975P-C).", "Our DFT code, r²SCAN DFPT Γ-point phonons, permittivity and Born charges with their ground state (26 atoms, 36 k-points, further k-points of its own for the field's response): 2.1 min on 16 vCPUs (AMD EPYC).", "pydefect, finite-size charge corrections, 25 runs: 2 to 4 s each on 4 vCPUs (AMD EPYC), summing to 64 s.", "Its runs, timed or not, include those on the perfect crystal, and the semilocal search for the defect's structures."]}}